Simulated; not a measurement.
{"formula": "Nb12MnAl3", "space_group": "Pmmm", "property": "Bader charges", "method": {"name": "r²SCAN, with Bader's analysis of the density", "program": "our DFT code", "known_error": "In our tests on over 100 crystals, our DFT code's and VASP's mean charges of an element differed by 0.01 e in the median, and by about 0.3 e at most, in perchlorates, where our DFT code's match a calculation with all the electrons."}, "notes": ["Sites are numbered by element in the order of the structure's list, and are given only where an element's atoms differ by 0.05 e or more.", "A Bader charge is not an oxidation state: in a salt it's usually smaller, and in an alloy it also counts how the atoms share the space.", "Our own script averages the atoms' charges, and gives any maximum of the density on a bond between two like atoms of a non-metal or metalloid to those atoms.", "Electrons between the atoms, as in an electride, count as an atom's unless the density has a maximum there.", "The remaining notes are on the crystal's structure and ground state.", "r²SCAN can give a metal moments that are too large, or that the real one lacks, and can choose the wrong order."], "structure": {"cell": {"a": 5.166, "b": 5.173, "c": 10.369}, "sites": [["Nb", "2i", 0.2531, 0, 0], ["Nb", "2j", 0.2492, 0, 0.5], ["Nb", "2r", 0, 0.5, 0.1208], ["Nb", "2r", 0, 0.5, 0.3719], ["Nb", "4v", 0.5, 0.2542, 0.2482], ["Mn", "1f", 0.5, 0.5, 0], ["Al", "1h", 0.5, 0.5, 0.5], ["Al", "2q", 0, 0, 0.2512]], "relaxed_in": "r²SCAN", "starting_structure": "a calculated one from the Alexandria database"}, "values": {"mean_charges_e": {"Nb": 0.12, "Mn": -0.59, "Al": -0.28}, "charges_of_unlike_sites_e": {"Nb1": 0.14, "Nb2": 0.09, "Nb3": 0.15, "Nb4": 0.1, "Nb5": 0.12}, "mean_basin_volumes_Å3": {"Nb": 17.8, "Mn": 16.1, "Al": 15.6}}, "ground_state": {"method": "r²SCAN", "program": "our DFT code", "energy_above_hull_meV_per_atom": 15, "magnetic_order": "ferrimagnetic"}, "run_times": {"this_property": ["Our DFT code, r²SCAN single point with Bader charges (16 atoms, 320 k-points, spin-polarised): 42 s on 16 vCPUs (AMD EPYC)."]}}